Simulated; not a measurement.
{"defect": "a vacancy of O", "place": "1.9 Å into the amorphous Al₂O₃ from interface 2, orthorhombic HfO₂(100) over amorphous Al₂O₃", "stack": "orthorhombic HfO₂(100) on amorphous Al₂O₃", "series": ["the O vacancy in a stack of orthorhombic HfO₂(100) on amorphous Al₂O₃, by its depth at interface 2, orthorhombic HfO₂(100) over amorphous Al₂O₃"], "model": "The clean cell has 285 atoms and is 11.3 × 11.3 Å in the plane. It repeats 13 Å of orthorhombic HfO₂ and 11 Å of amorphous Al₂O₃, with no vacuum. The periodic stack has 13 Å of orthorhombic HfO₂(100), at its own lattice, and 11 Å of amorphous Al₂O₃, with two abrupt interfaces and no hydrogen. The crystal's longest axis is normal to the interfaces, so it is polarised along them, and not across them. The glass was melted and quenched between the crystal's faces, with springs to keep the crystal whole, on the learned potential NEP89, and then annealed on the learned potential PET-MAD, while a restraint kept the layers from polarising along the normal. This one was chosen from 8 that r²SCAN relaxed, by their energies, gaps, built-in fields and odd coordinations. r²SCAN aged it by keeping whichever of 280 local disturbances lowered it, and relaxed its atoms and its period. It is one model of many possible local structures.", "method": "Plane-wave PAW DFT in our DFT code, with waves that fade out about a cutoff of 510 eV and end at 561, the one k-point (¼, ¼, ¼) and 0.01 eV of Gaussian smearing. The meta-GGA r²SCAN and the screened hybrid HSE06 each relaxed all the atoms, at a fixed lattice. The learned potential PET-MAD, which knows no charge, relaxed 48 starts near this site and proposed 22 forms. Rough neutral single points, and then the relaxed states' orbitals, suggested which charges could be stable with the Fermi level between about 0.0 and 6.1 eV on HSE06's scale below. No charge past ±4 was tried, nor past ±2 in a cell that differs from the clean one only by an O atom or an added H. r²SCAN relaxed the likeliest forms, and some that were built by rule, with the charge +2, +1 or 0. In each charge that it held, it also relaxed any new form among the lowest two that another learned potential found from those forms and 32 or more distortions. That search had two rounds, whose starts and forms are counted together, repeats included. The second had more and other distortions, and handed up to twice as many forms to r²SCAN. HSE06 relaxed the lowest of them and further starts, with the charge +2, +1 or 0. Each charge's lowest state was then solved again, in every functional, with a free spin and a search for lower electronic states. A charge counts only if it stays at the defect. Its periodic images are removed by this study's own solution of Komsa and Pasquarello's model, with a Gaussian charge and a fitted dipole between layers of calculated permittivity, lined up at the far atoms. As a check, HSE06 relaxed each state again in a cell of twice the area, without that search. A layer's band edges are calculated apart, in the same functional on a k-mesh, and lined up by the potential at its inner atoms. They are the bulk material's, and lack a thin layer's confinement, though a monolayer's are those of the lone sheet. A crystal's have r²SCAN's shift from spin–orbit coupling, which nothing else has, and a glass's lie in the tails of its bands. No energy has vibrations or temperature.", "known_errors": "Against 10 measured levels of dangling bonds at Si and SiC under SiO₂, HSE06 was 0.58 eV off on average (28% of the gap). That failed our check, as it did no better between like cases than predicting no change. On Si its +1/0 levels were on average 0.31 eV too low (28%), and its 0/−1 levels 0.13 eV too high (12%). On SiC those of a C adatom over a second-layer C, which may not be the measured centre, were 2.01 eV too high (62%). Against 46 measured levels of main-group defects in bulk crystals, placed in the middle of such stacks' channels, HSE06 gave a value for 43, and was 0.13 eV off on average (7% of the gap). That missed our marks, but beat predicting no change between like cases. Against 24 measured levels of transition metals placed likewise, HSE06 was 0.18 eV off on average (13% of the gap). That passed our check. Against 9 measured levels in insulators, which are less surely assigned, HSE06 gave a value for 7, and was 0.54 eV off on average (8% of the insulator's calculated gap), mostly too low. That missed our marks, but beat predicting no change between like cases. Against 36 measured valence offsets at insulators, HSE06 was 0.73 eV off on average (36% of their size), mostly too low. That missed our marks, but beat predicting no change between like cases. HSE06's isotropic hyperfine couplings were a median of 22% from 9 measured ones. That missed our marks, but beat predicting no change between like cases. This stack's HSE06 barrier for electrons from orthorhombic HfO₂ into amorphous Al₂O₃, as a mean over its interfaces, is 0.45 eV (164%) under the difference of their measured barriers on Si, and has the opposite sign, so which side's band edge is the higher is probably wrong here. A 4×4 k-mesh moved r²SCAN's formation energies of seven defects by up to 0.03 eV (about 1%) in a stack on Si that is 12 Å wide, and a Si vacancy's by 0.18 eV (about 5%) in one of 11 Å. The search for forms had one round unless the method says two, and it can miss a lower one, above all in a glass. After one round, a harder search put some charge over 0.1 eV lower in r²SCAN in 18 of 70 random defects, by 0.55 eV on average (19% of those formation energies) and up to 1.3. After two, a third round did so in 8 of 50 others, by 0.47 eV on average (23% of those formation energies) and up to 1.0. A state with fewer than two unpaired electrons had our DFT code's light search for lower electronic states, and its standard one lowered none of 180 such states. In 139 defects, VASP's r²SCAN levels on the same structures differed by 0.02 eV on average (0.8% of the first layer's HSE06 gap).", "notes": ["In charge +2 the atoms ended in different forms in HSE06 and r²SCAN, so part of their difference is one of structure.", "In HSE06's charge +1 and 0 the atoms that have moved or rebonded reach nearly or right across the cell, so that form may need its own periodic images. ", "No vacancy was annealed. An ionic glass can close up around an ionised one, so charge +2 may reach lower forms, which would raise its levels. In two bulk cells of amorphous IGZO, anneals gained 0.5 to 0.9 eV, though much of that may have been the glass's own ageing.", "In HSE06 the valence band of amorphous Al₂O₃ reaches into the gap of orthorhombic HfO₂, to 0.44 eV, so a level or a Fermi level under that lies in that band.", "In HSE06 the conduction band of amorphous Al₂O₃ reaches into the gap of orthorhombic HfO₂, to 5.88 eV, so a level or a Fermi level over that lies in that band."], "conventions": "Edges, levels and orbitals count from each functional's own valence edge of orthorhombic HfO₂, where that layer comes nearest to the defect. A formation energy has the Fermi level there, and exchanges atoms with O₂ molecules. Atoms keep their numbers in the clean stack. The near atoms' places count from the defect's centre, with z across the layers. Each is at its periodic image nearest that, so a bond may cross the cell's edge. An IAO charge is an atom's charge in our DFT code's intrinsic atomic orbitals. A distortion includes any shift of whole layers against each other, which so small a cell can exaggerate.", "the_site_in_the_clean_stack_in_HSE06": {"atoms": [{"atom": "O259", "bonds_angstrom": ["Al 1.750", "Al 1.790", "Al 1.791"], "bond_angles_degrees": [98.4, 122.1, 138.3], "iao_charge": -0.91}], "distances_between_its_neighbours_angstrom": [2.71, 3.1, 3.31]}, "band_edges_eV": {"HSE06": {"orthorhombic HfO₂": {"valence": 0.0, "conduction": 6.03}, "amorphous Al₂O₃": {"valence": 0.44, "conduction": 5.88}}, "HISS": {"orthorhombic HfO₂": {"valence": 0.0, "conduction": 6.91}, "amorphous Al₂O₃": {"valence": 0.44, "conduction": 6.95}}, "TASK": {"orthorhombic HfO₂": {"valence": 0.0, "conduction": 5.81}, "amorphous Al₂O₃": {"valence": 0.53, "conduction": 6.65}}, "r²SCAN": {"orthorhombic HfO₂": {"valence": 0.0, "conduction": 4.89}, "amorphous Al₂O₃": {"valence": 0.49, "conduction": 4.87}}, "G₀W₀ from HSE06, in the bulk crystal, on HSE06's scale, with no like correction to the defect's levels": {"known_error": "G₀W₀'s edges aren't shown to be better than the hybrids'. It has no vertex terms or vibrations, its gap of Si is 1.41 eV, or 26% over the 1.12 measured at room temperature, and a start from r²SCAN made seven crystals' gaps 6 to 15% narrower.", "orthorhombic HfO₂": {"valence": -0.82, "conduction": 6.08}}}, "lowest held charges as the Fermi level rises through the gap of orthorhombic HfO₂": {"HSE06": ["+2", "0"], "HISS": ["+2", "0"], "TASK": ["+2", "0"], "r²SCAN": ["+2", "0"]}, "charge_transition_levels": [{"charges": "+2/+1", "eV": {"HSE06": 4.48, "HISS": 5.15, "TASK": 3.8, "r²SCAN": 3.53}, "against orthorhombic HfO₂": {"in the gap": ["HSE06", "HISS", "TASK", "r²SCAN"]}, "in_HSE06": {"both_charges_can_be_the_lowest": false, "mass_weighted_distortion_angstrom_root_u": 17.0, "note": "The two charges differ in their bonds, so the distortion and any relaxation energy include that rebonding, which may have a barrier.", "from the edges of orthorhombic HfO₂, eV": {"over_valence": 4.48, "under_conduction": 1.55}, "from the edges of amorphous Al₂O₃, eV": {"over_valence": 4.04, "under_conduction": 1.4}, "at the fixed atoms of charge +1": {"vertical_level_eV": 0.92, "relaxation_energy_eV": 3.56}}}, {"charges": "+2/0", "eV": {"HSE06": 3.74, "HISS": 4.44, "TASK": 3.24, "r²SCAN": 2.94}, "against orthorhombic HfO₂": {"in the gap": ["HSE06", "HISS", "TASK", "r²SCAN"]}, "in_HSE06": {"both_charges_can_be_the_lowest": true, "mass_weighted_distortion_angstrom_root_u": 17.8, "note": "The two charges differ in their bonds, so the distortion and any relaxation energy include that rebonding, which may have a barrier.", "from the edges of orthorhombic HfO₂, eV": {"over_valence": 3.74, "under_conduction": 2.29}, "from the edges of amorphous Al₂O₃, eV": {"over_valence": 3.3, "under_conduction": 2.14}}}, {"charges": "+1/0", "eV": {"HSE06": 3.0, "HISS": 3.72, "TASK": 2.68, "r²SCAN": 2.35}, "against orthorhombic HfO₂": {"in the gap": ["HSE06", "HISS", "TASK", "r²SCAN"]}, "in_HSE06": {"both_charges_can_be_the_lowest": false, "mass_weighted_distortion_angstrom_root_u": 5.7, "note": "The two charges differ in their bonds, so the distortion and any relaxation energy include that rebonding, which may have a barrier.", "from the edges of orthorhombic HfO₂, eV": {"over_valence": 3.0, "under_conduction": 3.03}, "from the edges of amorphous Al₂O₃, eV": {"over_valence": 2.56, "under_conduction": 2.88}, "at the fixed atoms of charge +1": {"vertical_level_eV": 4.62, "relaxation_energy_eV": 1.62}, "at the fixed atoms of charge 0": {"vertical_level_eV": 1.35, "relaxation_energy_eV": 1.65}}}], "U = E(q+1) + E(q−1) − 2E(q), in eV, by q": {"+1": {"HSE06": -1.48, "HISS": -1.42, "TASK": -1.11, "r²SCAN": -1.18}}, "charge_states": [{"charge": "+2", "formation_energy_eV": {"HSE06": -1.16, "HISS": -2.02, "r²SCAN": 0.73}, "in_HSE06": {"net_spin_moment_mu_B": 0, "atoms": [{"atom": "Al173", "bonds_angstrom": {"O144": 1.713, "O209": 1.763, "O269": 1.772, "O213": 1.845}, "bond_angles_degrees": [90.6, 102.5, 112.6, 114.3, 114.3, 119.1], "iao_charge": 1.32, "iao_charge_in_the_clean_stack": 1.32}, {"atom": "Al199", "bonds_angstrom": {"O246": 1.753, "O279": 1.758, "O272": 1.866, "O147": 1.957, "O132": 2.0}, "iao_charge": 1.27, "iao_charge_in_the_clean_stack": 1.28}, {"atom": "Al176", "bonds_angstrom": {"O148": 1.729, "O239": 1.739, "O256": 1.777, "O245": 1.949}, "bond_angles_degrees": [87.7, 90.5, 99.2, 122.3, 122.8, 124.9], "iao_charge": 1.35, "iao_charge_in_the_clean_stack": 1.31}, {"atom": "Al166", "bonds_angstrom": {"O132": 1.812, "O148": 1.858, "O135": 1.872, "O276": 1.891, "O275": 1.988}, "iao_charge": 1.27, "iao_charge_in_the_clean_stack": 1.24}, {"atom": "O279", "bonds_angstrom": {"Al168": 1.756, "Al199": 1.758, "Al174": 1.908}, "bond_angles_degrees": [95.6, 99.7, 113.7], "iao_charge": -0.9, "iao_charge_in_the_clean_stack": -0.88}, {"atom": "Al203", "bonds_angstrom": {"O272": 1.708, "O210": 1.741, "O134": 1.785, "O221": 1.79}, "bond_angles_degrees": [87.6, 87.9, 107.1, 118.3, 122.7, 128.3], "iao_charge": 1.32, "iao_charge_in_the_clean_stack": 1.31}, {"atom": "O246", "bonds_angstrom": {"Al199": 1.753, "Hf3": 2.052, "Hf7": 2.143}, "bond_angles_degrees": [87.2, 111.7, 145.1], "iao_charge": -0.8, "iao_charge_in_the_clean_stack": -0.84}], "distances_across_the_defect_angstrom": {"Al199–Al176": 4.22, "Al173–Al199": 4.59, "Al173–Al176": 4.84}, "new_bonds_angstrom": {"O133–Al163": 1.99, "O147–Al199": 1.96, "Al173–O213": 1.84, "Al174–O279": 1.91, "Al176–O245": 1.95, "Al177–O267": 2.23}, "broken_bonds_angstrom": {"Al166–O279": 3.08, "Al176–O279": 3.38, "Al203–O246": 3.12}, "largest_move_of_a_host_atom_angstrom": {"within 5 Å": 1.05, "beyond": 0.4}, "included_correction_for_periodic_images_eV": 0.2, "near_atoms_angstrom": {"O279": [1.93, -1.01, -0.86], "O256": [1.04, 1.14, -1.99], "Al199": [1.74, -1.66, 0.76], "O246": [0.55, -1.56, 2.05], "Al176": [1.23, 2.29, -0.66], "Al173": [-2.65, -0.34, 0.51], "O142": [-0.72, 1.79, 1.94], "O144": [-1.82, -0.65, 1.97], "Al190": [-0.3, 0.25, -2.81], "O214": [-0.37, -1.46, -2.47], "O209": [-2.64, 1.29, -0.17], "O239": [-0.4, 2.86, -0.54], "O272": [0.77, -2.97, -0.14], "O269": [-2.51, -1.63, -0.7], "O148": [2.27, 1.98, 0.69], "Al182": [-1.67, 2.54, 0.65], "Al174": [1.02, -2.36, -1.85], "O132": [2.54, -0.21, 1.89], "O257": [-2.09, 0.3, -2.73], "Al166": [3.69, 0.79, 0.9], "Hf3": [-1.12, -2.44, 2.86], "Al168": [3.5, -1.31, -1.57], "Hf7": [2.19, -1.55, 3.42], "O276": [4.36, -0.78, 0.09], "O147": [3.04, -2.73, 1.76], "O245": [1.56, 3.73, -1.93], "Al203": [0.55, -4.41, 0.76], "O213": [-4.39, -0.11, 1.08], "O134": [-0.65, -4.4, 2.09], "O275": [5.11, 1.69, -0.16], "O135": [4.97, 1.13, 2.23], "O221": [1.75, -5.01, 1.93], "O210": [1.05, 5.56, -0.28]}}, "change of HSE06's formation energy in a cell of twice the area, eV": -0.12, "higher_forms_without_the_electronic_search": {"HSE06": [{"eV_higher": 0.06, "net_spin_moment_mu_B": 0, "new_bonds_angstrom": {"O147–Al199": 1.9, "Al173–O213": 1.83, "Al177–O267": 2.21}, "broken_bonds_angstrom": {"Al166–O279": 2.66, "Al203–O246": 3.09}}], "r²SCAN": [{"eV_higher": 0.07, "net_spin_moment_mu_B": 0, "new_bonds_angstrom": {"O142–Al176": 1.92, "O147–Al199": 1.85, "Al173–O213": 1.85, "Al174–O279": 1.95, "Al177–O267": 2.15, "Al182–O273": 2.12}, "broken_bonds_angstrom": {"O132–Al199": 2.78, "Al156–O276": 2.35, "Al166–O279": 3.2, "Al176–O279": 3.06, "Al203–O246": 3.28}}, {"eV_higher": 0.22, "net_spin_moment_mu_B": 0, "new_bonds_angstrom": {"O147–Al199": 1.86, "Al173–O213": 1.85}, "broken_bonds_angstrom": {"Hf7–O246": 3.16, "O132–Al166": 3.16, "Al156–O276": 2.45, "Al166–O279": 2.9}}, {"eV_higher": 1.13, "net_spin_moment_mu_B": 0, "new_bonds_angstrom": {"O147–Al199": 1.87, "Al173–O240": 1.84, "Al173–O246": 1.81, "Al186–O209": 1.83}, "broken_bonds_angstrom": {"Hf7–O246": 3.59, "O132–Al166": 3.2, "Al156–O276": 2.41, "Al166–O279": 2.97, "Al173–O209": 3.7}}]}}, {"charge": "+1", "formation_energy_eV": {"HSE06": 3.32, "HISS": 3.13, "r²SCAN": 4.26}, "in_HSE06": {"net_spin_moment_mu_B": 1, "atoms": [{"atom": "Al173", "bonds_angstrom": {"O144": 1.751, "O269": 1.767, "O246": 1.836}, "bond_angles_degrees": [85.1, 109.1, 117.3], "iao_charge": 1.06, "iao_charge_in_the_clean_stack": 1.32}, {"atom": "Al199", "bonds_angstrom": {"O279": 1.759, "O147": 1.833, "O246": 1.857, "O272": 1.864, "O132": 2.021}, "iao_charge": 1.23, "iao_charge_in_the_clean_stack": 1.28}, {"atom": "Al176", "bonds_angstrom": {"O256": 1.755, "O148": 1.79, "O279": 1.931, "O239": 1.942}, "bond_angles_degrees": [81.7, 90.5, 92.1, 105.8, 127.0, 161.7], "iao_charge": 1.18, "iao_charge_in_the_clean_stack": 1.31}, {"atom": "Hf7", "bonds_angstrom": {"O132": 1.999, "O91": 2.02, "O127": 2.026, "O116": 2.073, "O106": 2.14, "O147": 2.15}, "iao_charge": 1.48, "iao_charge_in_the_clean_stack": 1.52}, {"atom": "O246", "bonds_angstrom": {"Al173": 1.836, "Al199": 1.857, "Al203": 2.022, "Hf3": 2.159}, "bond_angles_degrees": [88.9, 97.1, 102.0, 104.3, 134.5, 137.2], "iao_charge": -0.84, "iao_charge_in_the_clean_stack": -0.84}, {"atom": "O132", "bonds_angstrom": {"Hf7": 1.999, "Al199": 2.021, "Hf2": 2.28}, "bond_angles_degrees": [91.3, 117.0, 150.9], "iao_charge": -0.8, "iao_charge_in_the_clean_stack": -0.83}, {"atom": "Al166", "bonds_angstrom": {"O135": 1.755, "O275": 1.777, "O148": 1.788, "O276": 1.816}, "bond_angles_degrees": [94.4, 94.6, 103.4, 113.1, 120.1, 125.6], "iao_charge": 1.3, "iao_charge_in_the_clean_stack": 1.24}, {"atom": "O135", "bonds_angstrom": {"Al166": 1.755, "Hf6": 2.136, "Hf5": 2.14}, "bond_angles_degrees": [116.5, 120.3, 123.1], "iao_charge": -0.82, "iao_charge_in_the_clean_stack": -0.82}], "distances_across_the_defect_angstrom": {"Al173–Al199": 2.92, "Al199–Al176": 3.12, "Al173–Al176": 3.14}, "new_bonds_angstrom": {"O147–Al199": 1.83, "Al173–O246": 1.84, "Al186–O209": 1.83}, "broken_bonds_angstrom": {"Hf7–O246": 3.49, "O132–Al166": 3.13, "O135–Al186": 2.37, "Al156–O276": 2.38, "Al166–O279": 2.88, "Al173–O209": 3.43}, "largest_move_of_a_host_atom_angstrom": {"within 5 Å": 0.93, "beyond": 0.51}, "hirshfeld_spins": {"Al173": 0.38, "Al176": 0.2}, "hyperfine_couplings_MHz": [{"atom": "Al173", "isotope": "Al-27", "isotropic": 644.6, "principal_values": [610.2, 610.5, 713.2]}, {"atom": "Al176", "isotope": "Al-27", "isotropic": 175.0, "principal_values": [160.7, 161.5, 202.9]}, {"atom": "O279", "isotope": "O-17", "isotropic": -44.5, "principal_values": [-59.2, -37.2, -37.2]}, {"atom": "O239", "isotope": "O-17", "isotropic": -30.2, "principal_values": [-42.7, -24.0, -23.8]}], "localised_orbitals": [{"eV": 1.57, "spin": "up", "filling": 1.0, "share_on_the_near_atoms": 0.92, "largest_shares": {"Al173": 0.37, "Al176": 0.18, "O279": 0.06, "O239": 0.06}}, {"eV": 4.26, "spin": "down", "filling": 0.0, "share_on_the_near_atoms": 0.89, "largest_shares": {"Al173": 0.35, "Al176": 0.19, "O279": 0.06}}], "included_correction_for_periodic_images_eV": 0.05, "near_atoms_angstrom": {"Al176": [1.06, 1.06, -0.44], "Al173": [-1.13, -1.03, 0.4], "O279": [1.97, -0.63, -0.56], "O239": [-0.3, 2.44, -0.6], "Al199": [1.68, -1.75, 0.77], "O246": [-0.05, -2.31, 1.15], "O132": [1.54, -0.3, 2.17], "O256": [1.2, 0.98, -2.19], "O142": [-0.76, 1.74, 1.89], "O144": [-1.69, -0.75, 2.03], "O214": [-0.3, -1.4, -2.47], "O148": [2.27, 1.71, 0.71], "Al190": [-0.32, 0.33, -2.92], "O269": [-2.25, -1.81, -0.72], "Al182": [-1.66, 2.55, 0.59], "O257": [-2.08, 0.3, -2.6], "O272": [1.35, -3.11, -0.46], "Hf2": [1.18, 1.87, 2.76], "Hf3": [-1.18, -2.57, 2.97], "Al166": [3.94, 1.06, 0.69], "O147": [3.0, -2.52, 1.77], "Al203": [0.52, -4.21, 0.74], "O276": [4.42, -0.59, 0.13], "Hf7": [2.36, -1.49, 3.55], "O127": [0.73, -2.65, 3.85], "O135": [4.76, 1.23, 2.23], "O91": [1.86, -0.32, 5.12], "O275": [5.21, 1.9, -0.23], "O116": [4.19, -0.91, 4.33], "Hf5": [-5.46, -0.44, 3.08], "O106": [3.1, -3.21, 4.57], "Hf6": [4.7, 3.01, 3.4]}}, "higher_forms_without_the_electronic_search": {"HSE06": [{"eV_higher": 0.11, "net_spin_moment_mu_B": 1, "new_bonds_angstrom": {"O147–Al199": 1.86}, "broken_bonds_angstrom": {"Hf7–O246": 3.19, "O132–Al166": 3.09, "Al156–O276": 2.37, "Al166–O279": 2.8}}], "r²SCAN": [{"eV_higher": 0.11, "net_spin_moment_mu_B": 1, "new_bonds_angstrom": {"O147–Al199": 1.86}, "broken_bonds_angstrom": {"Hf7–O246": 3.22, "O132–Al166": 3.12, "Al156–O276": 2.39, "Al166–O279": 2.82}}, {"eV_higher": 0.15, "net_spin_moment_mu_B": 1, "new_bonds_angstrom": {"O147–Al199": 1.89, "Al177–O267": 2.2}, "broken_bonds_angstrom": {"Al166–O279": 2.67, "Al203–O246": 3.07}}, {"eV_higher": 0.26, "net_spin_moment_mu_B": 1, "new_bonds_angstrom": {"O147–Al199": 1.92, "Al173–O213": 1.9, "Al177–O267": 2.16}, "broken_bonds_angstrom": {"Hf2–O132": 3.01, "Al166–O279": 2.73, "Al203–O246": 3.12}}, {"eV_higher": 0.58, "net_spin_moment_mu_B": 1}]}}, {"charge": "0", "formation_energy_eV": {"HSE06": 6.32, "HISS": 6.86, "r²SCAN": 6.61}, "in_HSE06": {"net_spin_moment_mu_B": 0, "atoms": [{"atom": "Al173", "bonds_angstrom": {"O144": 1.799, "O269": 1.829, "O246": 1.926, "Al176": 2.754}, "bond_angles_degrees": [81.4, 103.0, 107.5, 109.7, 114.8, 128.7], "iao_charge": 0.84, "iao_charge_in_the_clean_stack": 1.32}, {"atom": "Al199", "bonds_angstrom": {"O279": 1.805, "O272": 1.856, "O147": 1.871, "O246": 1.881, "O132": 1.957}, "iao_charge": 1.18, "iao_charge_in_the_clean_stack": 1.28}, {"atom": "Al176", "bonds_angstrom": {"O256": 1.793, "O148": 1.851, "O239": 1.945, "O279": 2.142, "Al173": 2.754}, "iao_charge": 0.96, "iao_charge_in_the_clean_stack": 1.31}, {"atom": "Hf7", "bonds_angstrom": {"O132": 1.991, "O127": 2.024, "O91": 2.035, "O116": 2.081, "O147": 2.112, "O106": 2.14}, "iao_charge": 1.47, "iao_charge_in_the_clean_stack": 1.52}, {"atom": "O246", "bonds_angstrom": {"Al199": 1.881, "Al203": 1.899, "Al173": 1.926, "Hf3": 2.124}, "bond_angles_degrees": [92.7, 92.8, 99.0, 106.0, 135.1, 137.9], "iao_charge": -0.83, "iao_charge_in_the_clean_stack": -0.84}, {"atom": "O132", "bonds_angstrom": {"Al199": 1.957, "Hf7": 1.991, "Hf2": 2.29}, "bond_angles_degrees": [92.9, 121.3, 144.9], "iao_charge": -0.8, "iao_charge_in_the_clean_stack": -0.83}, {"atom": "Al166", "bonds_angstrom": {"O135": 1.827, "O275": 1.833, "O148": 1.882, "O276": 1.948, "O279": 2.001}, "iao_charge": 1.28, "iao_charge_in_the_clean_stack": 1.24}, {"atom": "O135", "bonds_angstrom": {"Al166": 1.827, "Hf5": 2.112, "Hf6": 2.196}, "bond_angles_degrees": [114.0, 119.4, 126.6], "iao_charge": -0.82, "iao_charge_in_the_clean_stack": -0.82}], "distances_across_the_defect_angstrom": {"Al173–Al176": 2.75, "Al173–Al199": 2.76, "Al199–Al176": 2.96}, "new_bonds_angstrom": {"O147–Al199": 1.87, "Al173–Al176": 2.75, "Al173–O246": 1.93, "Al186–O209": 1.82}, "broken_bonds_angstrom": {"Hf7–O246": 3.39, "O132–Al166": 2.89, "O135–Al186": 2.42, "Al173–O209": 3.52}, "largest_move_of_a_host_atom_angstrom": {"within 5 Å": 0.94, "beyond": 0.44}, "localised_orbitals": [{"eV": 1.96, "spin": "both", "filling": 1.0, "share_on_the_near_atoms": 0.92, "largest_shares": {"Al173": 0.34, "Al176": 0.23}}], "included_correction_for_periodic_images_eV": 0.0, "near_atoms_angstrom": {"Al173": [-0.95, -0.9, 0.36], "Al176": [0.85, 1.06, -0.32], "Al199": [1.69, -1.56, 0.78], "O279": [2.45, -0.37, -0.35], "O256": [1.16, 0.97, -2.09], "O246": [0.03, -2.32, 1.23], "O239": [-0.38, 2.55, -0.57], "O144": [-1.65, -0.74, 2.02], "O132": [1.56, -0.25, 2.22], "O142": [-0.8, 1.81, 1.93], "O269": [-2.12, -1.81, -0.71], "O148": [2.13, 1.78, 0.81], "Al190": [-0.31, 0.34, -2.9], "O214": [-0.28, -1.42, -2.61], "Al182": [-1.73, 2.57, 0.61], "O272": [1.38, -2.86, -0.51], "O257": [-2.07, 0.3, -2.61], "Hf2": [1.16, 1.95, 2.73], "Al166": [3.73, 0.81, 0.64], "Hf3": [-1.17, -2.55, 2.96], "Al203": [0.59, -4.06, 0.74], "O147": [2.98, -2.46, 1.79], "Hf7": [2.36, -1.49, 3.56], "O276": [4.65, -0.86, 0.22], "O127": [0.72, -2.63, 3.9], "O135": [4.63, 1.11, 2.19], "O275": [5.06, 1.72, -0.22], "O91": [1.86, -0.31, 5.14], "O116": [4.19, -0.93, 4.36], "Hf5": [-5.49, -0.44, 3.05], "O106": [3.1, -3.21, 4.59], "Hf6": [4.65, 2.98, 3.35]}}, "higher_forms_without_the_electronic_search": {"HSE06": [{"eV_higher": 0.15, "net_spin_moment_mu_B": 0, "new_bonds_angstrom": {"Al173–Al199": 2.78}}], "r²SCAN": [{"eV_higher": 0.17, "net_spin_moment_mu_B": 0, "new_bonds_angstrom": {"Al173–Al199": 2.77}}, {"eV_higher": 0.38, "net_spin_moment_mu_B": 0, "new_bonds_angstrom": {"O147–Al199": 1.96, "Al173–Al176": 2.77}, "broken_bonds_angstrom": {"Hf7–O246": 3.14, "O132–Al166": 2.87}}, {"eV_higher": 0.5, "net_spin_moment_mu_B": 0, "new_bonds_angstrom": {"O147–Al199": 1.92, "Al173–Al176": 2.7, "Al174–O279": 1.98}, "broken_bonds_angstrom": {"Hf2–O132": 3.08, "Al166–O279": 2.96, "Al176–O279": 2.51, "Al203–O246": 3.11}}, {"eV_higher": 0.67, "net_spin_moment_mu_B": 0, "new_bonds_angstrom": {"Hf5–O276": 2.4, "Al164–O275": 2.2, "Al173–O213": 1.88}, "broken_bonds_angstrom": {"O132–Al199": 2.74, "Al166–O275": 2.5, "Al168–O276": 2.73}}]}}], "to_add_to_HSE06's_formation_energies_eV": {"with O from amorphous Al₂O₃ that is in equilibrium with the element Al": -5.0}, "agreement_of_the_functionals": {"formation_energies_of_one_sign": "2 of 3"}, "run_times": ["r²SCAN relaxation in our DFT code, 18 runs (284 to 285 atoms): 126 to 1,506 s each on 16 vCPUs (AMD EPYC, AMD EPYC 9755, Intel Xeon, Intel Xeon 6975P-C).", "search of the defect's forms with the learned potential PET-MAD, 2 runs (284 atoms): 302 to 417 s each on 16 vCPUs (Intel Xeon).", "r²SCAN single point with a search for lower states in our DFT code, 4 runs (284 to 285 atoms): 264 to 642 s each on 16 vCPUs (AMD EPYC, Intel Xeon).", "r²SCAN rough single points on the proposed forms in our DFT code, 4 runs (284 atoms): 135 to 379 s each on 16 vCPUs (AMD EPYC, AMD EPYC 9755, Intel Xeon).", "relaxations with a learned potential, and not DFT, 6 runs (284 atoms): 10 to 23 s each on one shared H100.", "r²SCAN relaxation in our DFT code, 9 runs (284 to 285 atoms): 13 to 21 s each on one H100.", "r²SCAN single point with a search for lower states in our DFT code, 2 runs (284 atoms): 17 to 26 s each on one H100.", "HSE06 relaxation in our DFT code (285 atoms): 463 s on 32 vCPUs (AMD EPYC).", "HSE06 single point with a search for lower states in our DFT code (285 atoms): 61 s on one H200.", "HSE06 relaxation in our DFT code, 10 runs (284 to 570 atoms): 20 to 145 s each on one H100.", "HSE06 single point with a search for lower states in our DFT code, 6 runs (284 atoms): 56 to 68 s each on one H100.", "HISS single point with a search for lower states in our DFT code, 3 runs (284 atoms): 71 to 78 s each on one H100.", "HISS single point with a search for lower states in our DFT code (285 atoms): 80 s on one H200.", "TASK single point with a search for lower states in our DFT code, 2 runs (284 to 285 atoms): 379 to 874 s each on 16 vCPUs (AMD EPYC, AMD EPYC 9755).", "TASK single point with a search for lower states in our DFT code, 2 runs (284 atoms): 19 s each on one H100."]}